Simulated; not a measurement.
{"formula": "CdZnO2", "space_group": "Pna2_1", "property": "point defect", "of": {"defect": "Cl on O's site", "site": ["O", "4a", 0.1004, 0.1423, 0.4069]}, "method": {"name": "HSE06 supercell at one k-point, with the atoms held where r²SCAN left them after a search in PBEsol, and corrected for its size", "program": "VASP 6.6.1, with our DFT code for the band gap and the permittivities, and pydefect 0.10.1 for the correction"}, "notes": ["Only the nearest neighbours are listed, so longer bonds may be left out.", "A shallow level's depth isn't the hybrid's own, since the model takes its mass and permittivity from the study in r²SCAN.", "The remaining notes are on the crystal's structure and ground state.", "The gap of an oxide of Zn, Cd, In or tetravalent Sn in r²SCAN is often half the real one."], "caution": "Some of these results are doubtful; see the notes after them.", "structure": {"cell": {"a": 5.896, "b": 6.891, "c": 5.452}, "sites": [["Cd", "4a", 0.0898, 0.1229, 0], ["Zn", "4a", 0.0765, 0.6266, 0.0028], ["O", "4a", 0.0614, 0.6076, 0.3634], ["O", "4a", 0.1004, 0.1423, 0.4069]], "relaxed_in": "r²SCAN", "starting_structure": "a calculated one from the Alexandria database"}, "values": {"host_band_gap_eV": 1.6, "stable_charges": [1, 0], "transition_levels": [{"charges": "+1/0", "above_valence_band_eV": 1.58, "below_conduction_band_eV": 0.02, "kind": "shallow donor"}]}, "ground_state": {"method": "r²SCAN", "program": "our DFT code", "energy_above_hull_meV_per_atom": 41, "magnetic_order": "none"}, "notes_on_the_results": {"notes": ["Charges from +1 to −1 were calculated, in a supercell of 64 atoms whose images lie 10.6 Å apart. There, at one mean-value k-point, away from Γ, VASP relaxed eleven defect structures with PBEsol, and then, with r²SCAN, the best at each charge that the defect held. A relaxation stops, often at its first step in the second functional, once it is predicted to gain under 4 meV more in the first or 8 meV in the second, and that gain is counted. One that runs out of steps may have up to 50 meV left. The size correction (after Kumagai and Oba) uses a static permittivity of 10.1 to 11.1 by axis, from our DFT code's perturbation theory with r²SCAN. That functional gives this crystal a direct gap of only 0.48 eV, so the permittivity is a rough one, from a coarse k-mesh that avoids the points of high symmetry. Of two sites it is on the one that is lowest at a charge of +1, by 0.11 eV in PBEsol. Its other charges were started only there, and on another site its levels may differ.", "VASP then ran HSE06 on two of the defect's structures and on the perfect cell, with the atoms held. Those are the states that were stable in r²SCAN or might become so, and the hybrid hasn't tested any other charge. The valence-band top is the perfect cell's highest level, moved by r²SCAN's step from its k-point to the true top, and the gap of 1.6 eV is HSE06's by our DFT code.", "As the Fermi level rises through the gap, the defect's charge goes from +1 to 0. (+1/0) is shallow: no deeper state of its electron was found, and a hydrogen-like model with a calculated band mass of 0.13 free-electron masses binds it by roughly 0.017 eV. No negative state was found to be stable in the gap.", "Counting from the valence-band top, the study from r²SCAN's energies, in the same gap, has (+1/0) shallow, about 0.017 eV from the conduction-band bottom by a hydrogen-like model.", "At a charge of +1, it has 2 Zn at 2.40 Å and 2 Cd at 2.59 to 2.62 Å, where O had 2 Zn at 1.98 Å and 2 Cd at 2.21 Å.", "In HSE06 some of the charge is in a band at a charge of 0, so that state is left out.", "At a charge of −1 the extra electrons spread widely from each of the search's usual starting structures that settled in PBEsol, whose conduction band lies too low. So four distorted starting structures were relaxed again at a k-point where that band lies 0.91 eV higher. None gave a settled structure with those electrons localised in the gap. A DX centre isn't ruled out.", "These further numbers aren't settled. A state at a charge of 0 isn't counted, since some of the charge is in a band. If it is counted, then by HSE06's own states, at +1 and 0, (+1/0) lies 0.66 eV inside the conduction band. The energy of so spread an electron depends on the cell. At its one k-point, the perfect crystal's lowest empty level lies 0.95 eV above the conduction-band bottom, and the electron gains up to 0.15 eV by exchange with itself.", "The remaining notes are on the crystal's structure and ground state.", "Learned potentials relaxed some other structures of this formula and put them higher, and DFT didn't calculate them, so one may still be lower."], "on_the_method": {"known_error": "Twenty donors' levels were 0.13 eV from measured ones on average, but the eight deeper than 0.1 eV were 0.3 off and the worst 1.2."}}, "run_times": {"this_property": ["Our DFT code, r²SCAN single point (16 atoms, 48 k-points): 11 s on 4 vCPUs (AMD EPYC).", "Our DFT code, HSE06 single point (16 atoms, 90 k-points): 1.8 min on 16 vCPUs (AMD EPYC).", "Our DFT code, r²SCAN single point with band energies (16 atoms, 108 k-points, bands at 4 k-points): 20 s on 4 vCPUs (AMD EPYC).", "Our DFT code, r²SCAN DFPT permittivity and Born charges with their ground state (16 atoms, 32 k-points): 2.6 min on 16 vCPUs (AMD EPYC).", "Our DFT code, r²SCAN DFPT Γ-point phonons with their ground state (16 atoms, 32 k-points): 14 min on 16 vCPUs (AMD EPYC).", "pydefect, finite-size charge corrections, 11 runs: 1 to 3 s each on 4 vCPUs, summing to 22 s.", "Its runs, timed or not, include those on the perfect crystal, and the semilocal search for the defect's structures."]}}